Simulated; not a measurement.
{"formula": "Ta2VB4", "space_group": "Immm", "property": "orbital make-up of the electronic states", "method": {"name": "r²SCAN, with Löwdin's projections of the states", "program": "our DFT code", "known_error": "In our tests on 61 crystals, our DFT code and VASP agreed within 0.05 eV on a centre and 1 point on a share nine times in ten, but another choice of orbitals often changes a share by 10 to 60% of itself, and typically moves a centre by 0.1 eV, or by 0.3 for an early metal's d and 0.7 for a metal's p."}, "notes": ["Our DFT code projects the states on free atoms' orbitals, made orthogonal by Löwdin's method, and our own script averages over energy, so counts and shares are approximate.", "A shell's centre is the mean energy of the middle 80% of its filled states, over all its element's atoms, and its marks are the means around their 10% and 90% points. Its count includes its share of the bonds, so a formally empty shell has one too.", "Energies are from the Fermi level, and states are counted down to −17 eV. A shell may have gaps between its marks, so its centre is a mean and needn't be a level. Weight in a distant band can pull a mark far out, and the centre too.", "Densities of states are of both spins, and are converged to about 5%, except beside narrow peaks and in dips. Those at the Fermi level are averaged over about 0.1 eV, so beside a steep edge they take in its tail.", "The rest of the states lies in shells that aren't named, such as most elements' outer s, or in no orbital, as between the atoms. Most metals' empty p shells aren't projected on, so their neighbours' counts and shares take in part of that weight.", "These states are calculated without spin–orbit coupling, which would split Ta 5d."], "caution": "The crystal's structure or ground state is in some doubt; see the notes after the results.", "values": {"filled_shells": {"Ta 5d": {"electrons_per_atom": 4.0, "centre_eV": -3.76, "lower_mark_eV": -8.1, "upper_mark_eV": -1.2}, "V 3d": {"electrons_per_atom": 3.9, "centre_eV": -2.96, "lower_mark_eV": -7.2, "upper_mark_eV": -0.4}, "B 2p": {"electrons_per_atom": 2.6, "centre_eV": -5.59, "lower_mark_eV": -10.1, "upper_mark_eV": -2.8}}, "states_at_the_fermi_level_per_eV_per_atom": 0.34, "mean_states_per_eV_per_atom_in_ranges_from_the_fermi_level": {"−1.5 to 0 eV": 0.22, "−0.3 to 0 eV": 0.31, "0 to 0.3 eV": 0.35, "0 to 1.5 eV": 0.48}, "shares_at_the_fermi_level_percent": {"V 3d": 51, "Ta 5d": 37, "B 2p": 10, "the rest": 2}, "states_at_the_fermi_level_per_eV_per_atom_of_its_element": {"Ta 5d": 0.44, "V 3d": 1.22, "B 2p": 0.062}}, "structure": {"cell": {"a": 3.081, "b": 3.226, "c": 13.823}, "sites": [["Ta", "4i", 0, 0, 0.1836], ["V", "2b", 0, 0.5, 0.5], ["B", "4i", 0, 0, 0.3708], ["B", "4j", 0.5, 0, 0.4383]], "relaxed_in": "r²SCAN", "starting_structure": "a calculated one from the Open Quantum Materials Database"}, "ground_state": {"method": "r²SCAN", "program": "our DFT code", "energy_above_hull_meV_per_atom": 50, "magnetic_order": "ferromagnetic", "kind_of_order_is_decided_in_this_method": false}, "notes_on_the_results": {"notes": ["Within 1.5 eV of the Fermi level the density of states, per eV and atom and averaged over about 0.1 eV, is highest (0.63) at +0.90 eV. Within 1.5 eV of the Fermi level it is lowest (0.11) at −0.80 eV.", "The remaining notes are on the crystal's structure and ground state.", "The magnetic order is undecided, since the lowest states are too close to rank with confidence. DFT often gives a metal weak moments that the real one lacks, so this one's may not be real."]}, "run_times": {"this_property": ["Our DFT code, r²SCAN single point with density of states (7 atoms, 12×12×12 k-mesh, 22×22×22 k-mesh for the density of states, spin-polarised): 70 s on 16 vCPUs (AMD EPYC)."]}}